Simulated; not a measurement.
{"formula": "Sc5HfAl2", "space_group": "Pbam", "property": "Bader charges", "method": {"name": "r²SCAN, with Bader's analysis of the density", "program": "our DFT code", "known_error": "In our tests on over 100 crystals, our DFT code's and VASP's mean charges of an element differed by 0.01 e in the median, and by about 0.3 e at most, in perchlorates, where our DFT code's match a calculation with all the electrons."}, "notes": ["Sites are numbered by element in the order of the structure's list, and are given only where an element's atoms differ by 0.05 e or more.", "A Bader charge is not an oxidation state: in a salt it's usually smaller, and in an alloy it also counts how the atoms share the space.", "Our own script averages the atoms' charges, and gives any maximum of the density on a bond between two like atoms of a non-metal or metalloid to those atoms.", "Electrons between the atoms, as in an electride, count as an atom's unless the density has a maximum there.", "The values leave out spin–orbit coupling."], "caution": "The crystal's structure or ground state is in some doubt; see the notes after the results.", "structure": {"cell": {"a": 6.26, "b": 12.513, "c": 4.397}, "sites": [["Sc", "2a", 0, 0, 0], ["Sc", "4g", 0.008, 0.2507, 0], ["Sc", "4h", 0.2503, 0.377, 0.5], ["Hf", "2c", 0, 0.5, 0], ["Al", "4h", 0.2428, 0.6233, 0.5]], "relaxed_in": "r²SCAN", "starting_structure": "a calculated one from the Alexandria database"}, "values": {"mean_charges_e": {"Sc": 1.01, "Hf": -0.95, "Al": -2.04}, "charges_of_unlike_sites_e": {"Sc1": 1.02, "Sc2": 0.98, "Sc3": 1.03}, "mean_basin_volumes_Å3": {"Sc": 15.0, "Hf": 30.8, "Al": 33.1}}, "ground_state": {"method": "r²SCAN", "program": "our DFT code", "energy_above_hull_meV_per_atom": 58, "magnetic_order": "ferromagnetic", "kind_of_order_is_decided_in_this_method": false}, "notes_on_the_results": {"notes": ["The remaining notes are on the crystal's structure and ground state.", "The magnetic order is undecided, since the lowest states are too close to rank with confidence. DFT often gives a metal weak moments that the real one lacks, so this one's may not be real."]}, "run_times": {"this_property": ["Our DFT code, r²SCAN single point with Bader charges, 2 runs (16 atoms, 288 k-points, spin-polarised): 64 s to 2.0 min each on 16 vCPUs (AMD EPYC)."]}}